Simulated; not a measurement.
{"material": "amorphous Si₀.₇P₀.₃O₂.₁₅ on 4H-SiC", "family": "amorphous insulators on GaN and silicon carbide", "design": {"channel": "4H-SiC", "host": "Si", "guest": "P", "share": 0.3, "nitrogen": 0}, "what": "one periodic stack of amorphous Si₀.₇P₀.₃O₂.₁₅ and 4H-SiC(0001), with two interfaces", "formula": "C120H24O83P10Si143", "method": "Quenched from the melt with the learned potential PET-MAD, and partly relaxed in r²SCAN with the channel's inner planes held. The barriers use this stack's line-up, HSE06 edges for the channel, and dielectric-dependent PBE0 edges for the vibrating glass. The channel is two mirrored halves, whose backs are capped with hydrogen and face each other across a gap.", "check_against_measurements": {"summary": "Barriers for holes were compared with 18 photoemission values from three groups, mostly of simple oxides on GaN. A change of insulator within one group's values was 0.63 eV off, against 1.03 eV for predicting no change, but among the metal oxides alone it was hardly better than predicting no change. Barriers for electrons failed the same check (1.6 eV off, no better than no change), and oxynitrides, the interface's own dipole and the other properties are unchecked.", "properties": {"barrier for holes": {"bar": "missed, with an error in a change of 0.63 eV, where 0.5 was allowed and predicting no change gives 1.03", "least_change_taken_as_resolved": "0.65 eV"}}, "failed": {"barrier for electrons": "an error in a change of 1.63 eV, against a bar of 0.50 and 1.60 for predicting no change"}}, "known_limit": "Against 12 measured cases on GaN and SiC, ten of this method's conduction edges were within about 0.8 eV, as often high as low. MgO's was about 3 eV too low, and that of an oxide of Al and Ti 1.5 eV too high. So a change in the barrier for electrons between insulators was no better than predicting none.", "caveats": ["By our own rule, a cell is partly crystallised if its cations' strongest Bragg peak is over half a perfect crystal's. Glassy ones have 0.15 to 0.4 of it, and some lie between.", "The hybrid's gaps of these glasses can miss those of real films by about 2 eV either way. Silica's is 9.9 eV against a measured 8.9 (Afanas'ev and Stesmans, 2000), and MgO's barriers on GaN are 2.3 eV for holes and 0.1 for electrons, against a measured 1.2 and 2.8 (Supardan and colleagues, 2019)."], "against_photoemission": "This very pair wasn't compared. In the check's SiO₂ on 4H-SiC, the insulator's conduction edge over the channel's valence edge is 0.13 eV above one group's measured value, and the barrier for holes is 0.88 eV above one group's measured value. This design may miss by another amount.", "quench_ps": 13.8, "partly_crystallised": false, "strongest_bragg_peak_of_the_cations": 0.215, "barriers_ev": {"electrons": 2.941, "holes": 3.297}, "r2scan_gap_at_one_k_point_ev": 1.888, "largest_force_left_ev_angstrom": 0.046, "structure_from_learned_potential": {"lattice_angstrom": [[9.228, 5.328, 0.0], [-9.228, 5.328, 0.0], [0.0, 0.0, 46.121]], "sites_fractional": [["Si", 0.9952, 0.4992, 0.5941], ["Si", 0.1641, 0.8337, 0.5928], ["Si", 0.0064, 0.0061, 0.5939], ["Si", 0.1697, 0.3394, 0.5925], ["Si", 0.3343, 0.6675, 0.592], ["Si", 0.3325, 0.1702, 0.5931], ["Si", 0.5036, 0.5023, 0.5951], ["Si", 0.6717, 0.8397, 0.5933], ["Si", 0.4953, 0.9924, 0.5958], ["Si", 0.6589, 0.3347, 0.5958], ["Si", 0.8362, 0.6749, 0.5931], ["Si", 0.8374, 0.1723, 0.5933], ["C", 0.1637, 0.6655, 0.5805], ["C", 0.3339, 0.0015, 0.5812], ["C", 0.168, 0.1715, 0.5796], ["C", 0.3379, 0.5024, 0.5803], ["C", 0.5022, 0.8348, 0.5797], ["C", 0.4984, 0.3354, 0.5802], ["C", 0.6668, 0.6695, 0.5807], ["C", 0.8388, 0.0058, 0.5805], ["C", 0.6634, 0.1667, 0.583], ["C", 0.8291, 0.501, 0.5814], ["C", 0.0016, 0.8386, 0.5793], ["C", 0.0022, 0.3381, 0.5796], ["Si", 0.1655, 0.666, 0.5394], ["Si", 0.3338, 0.0003, 0.5398], ["Si", 0.1666, 0.1673, 0.5391], ["Si", 0.3346, 0.5002, 0.5393], ["Si", 0.5007, 0.834, 0.5392], ["Si", 0.4999, 0.3338, 0.5395], ["Si", 0.6662, 0.6668, 0.5396], ["Si", 0.8346, 0.0011, 0.5395], ["Si", 0.6653, 0.1665, 0.5405], ["Si", 0.8322, 0.4998, 0.5399], ["Si", 0.0002, 0.8344, 0.539], ["Si", 0.0005, 0.3342, 0.5391], ["C", 0.1667, 0.5, 0.5261], ["C", 0.3333, 0.8333, 0.5261], ["C", 0.1667, 1.0, 0.5261], ["C", 0.3333, 0.3333, 0.5261], ["C", 0.5, 0.6667, 0.5261], ["C", 0.5, 0.1667, 0.5261], ["C", 0.6667, 0.5, 0.5261], ["C", 0.8333, 0.8333, 0.5261], ["C", 0.6667, 1.0, 0.5261], ["C", 0.8333, 0.3333, 0.5261], ["C", 0.0, 0.6667, 0.5261], ["C", 0.0, 0.1667, 0.5261], ["Si", 0.1667, 0.5, 0.485], ["Si", 0.3333, 0.8333, 0.485], ["Si", 0.1667, 1.0, 0.485], ["Si", 0.3333, 0.3333, 0.485], ["Si", 0.5, 0.6667, 0.485], ["Si", 0.5, 0.1667, 0.485], ["Si", 0.6667, 0.5, 0.485], ["Si", 0.8333, 0.8333, 0.485], ["Si", 0.6667, 1.0, 0.485], ["Si", 0.8333, 0.3333, 0.485], ["Si", 0.0, 0.6667, 0.485], ["Si", 0.0, 0.1667, 0.485], ["C", 0.1667, 0.6667, 0.4713], ["C", 0.3333, 0.0, 0.4713], ["C", 0.1667, 0.1667, 0.4713], ["C", 0.3333, 0.5, 0.4713], ["C", 0.5, 0.8333, 0.4713], ["C", 0.5, 0.3333, 0.4713], ["C", 0.6667, 0.6667, 0.4713], ["C", 0.8333, 0.0, 0.4713], ["C", 0.6667, 0.1667, 0.4713], ["C", 0.8333, 0.5, 0.4713], ["C", 0.0, 0.8333, 0.4713], ["C", 0.0, 0.3333, 0.4713], ["Si", 0.1667, 0.6667, 0.4304], ["Si", 0.3333, 0.0, 0.4304], ["Si", 0.1667, 0.1667, 0.4304], ["Si", 0.3333, 0.5, 0.4304], ["Si", 0.5, 0.8333, 0.4304], ["Si", 0.5, 0.3333, 0.4304], ["Si", 0.6667, 0.6667, 0.4304], ["Si", 0.8333, 0.0, 0.4304], ["Si", 0.6667, 0.1667, 0.4304], ["Si", 0.8333, 0.5, 0.4304], ["Si", 0.0, 0.8333, 0.4304], ["Si", 0.0, 0.3333, 0.4304], ["C", 1.0, 0.5, 0.4169], ["C", 0.1667, 0.8333, 0.4169], ["C", 0.0, 0.0, 0.4169], ["C", 0.1667, 0.3333, 0.4169], ["C", 0.3333, 0.6667, 0.4169], ["C", 0.3333, 0.1667, 0.4169], ["C", 0.5, 0.5, 0.4169], ["C", 0.6667, 0.8333, 0.4169], ["C", 0.5, 1.0, 0.4169], ["C", 0.6667, 0.3333, 0.4169], ["C", 0.8333, 0.6667, 0.4169], ["C", 0.8333, 0.1667, 0.4169], ["Si", 1.0, 0.5, 0.3758], ["Si", 0.1667, 0.8333, 0.3758], ["Si", 0.0, 0.0, 0.3758], ["Si", 0.1667, 0.3333, 0.3758], ["Si", 0.3333, 0.6667, 0.3758], ["Si", 0.3333, 0.1667, 0.3758], ["Si", 0.5, 0.5, 0.3758], ["Si", 0.6667, 0.8333, 0.3758], ["Si", 0.5, 1.0, 0.3758], ["Si", 0.6667, 0.3333, 0.3758], ["Si", 0.8333, 0.6667, 0.3758], ["Si", 0.8333, 0.1667, 0.3758], ["C", 0.1667, 0.6667, 0.3621], ["C", 0.3333, 0.0, 0.3621], ["C", 0.1667, 0.1667, 0.3621], ["C", 0.3333, 0.5, 0.3621], ["C", 0.5, 0.8333, 0.3621], ["C", 0.5, 0.3333, 0.3621], ["C", 0.6667, 0.6667, 0.3621], ["C", 0.8333, 0.0, 0.3621], ["C", 0.6667, 0.1667, 0.3621], ["C", 0.8333, 0.5, 0.3621], ["C", 0.0, 0.8333, 0.3621], ["C", 0.0, 0.3333, 0.3621], ["H", 0.1667, 0.6667, 0.3389], ["H", 0.3333, 0.0, 0.3389], ["H", 0.1667, 0.1667, 0.3389], ["H", 0.3333, 0.5, 0.3389], ["H", 0.5, 0.8333, 0.3389], ["H", 0.5, 0.3333, 0.3389], ["H", 0.6667, 0.6667, 0.3389], ["H", 0.8333, 0.0, 0.3389], ["H", 0.6667, 0.1667, 0.3389], ["H", 0.8333, 0.5, 0.3389], ["H", 0.0, 0.8333, 0.3389], ["H", 0.0, 0.3333, 0.3389], ["Si", 0.0016, 0.4947, 0.0009], ["Si", 0.1659, 0.8362, 0.0006], ["Si", 0.0037, 0.0055, 0.0016], ["Si", 0.1663, 0.3289, 0.0015], ["Si", 0.3241, 0.6641, 0.9977], ["Si", 0.3298, 0.1666, 0.0001], ["Si", 0.4976, 0.4983, 0.9975], ["Si", 0.6764, 0.8354, 0.9976], ["Si", 0.5041, 0.0025, 0.9987], ["Si", 0.6673, 0.3301, 0.9995], ["Si", 0.8449, 0.6664, 0.9985], ["Si", 0.8322, 0.166, 0.0007], ["C", 0.164, 0.6678, 0.0141], ["C", 0.3358, 0.001, 0.0125], ["C", 0.1688, 0.167, 0.0161], ["C", 0.3328, 0.5012, 0.0125], ["C", 0.5008, 0.8308, 0.0102], ["C", 0.5001, 0.3334, 0.0121], ["C", 0.6707, 0.6644, 0.0107], ["C", 0.8345, 0.0008, 0.0139], ["C", 0.6662, 0.1657, 0.0148], ["C", 0.8339, 0.4968, 0.0131], ["C", 0.0002, 0.8359, 0.014], ["C", 0.0004, 0.3295, 0.0146], ["Si", 0.1663, 0.667, 0.0547], ["Si", 0.3341, 0.0004, 0.0542], ["Si", 0.1671, 0.1668, 0.0557], ["Si", 0.3335, 0.5007, 0.054], ["Si", 0.5002, 0.8327, 0.0532], ["Si", 0.5, 0.3335, 0.0539], ["Si", 0.6674, 0.6661, 0.0533], ["Si", 0.8332, 0.0001, 0.0547], ["Si", 0.6664, 0.1665, 0.0549], ["Si", 0.8332, 0.4994, 0.0543], ["Si", 0.9996, 0.8334, 0.0548], ["Si", 0.9999, 0.3324, 0.0551], ["C", 0.1667, 0.5, 0.0681], ["C", 0.3333, 0.8333, 0.0681], ["C", 0.1667, 1.0, 0.0681], ["C", 0.3333, 0.3333, 0.0681], ["C", 0.5, 0.6667, 0.0681], ["C", 0.5, 0.1667, 0.0681], ["C", 0.6667, 0.5, 0.0681], ["C", 0.8333, 0.8333, 0.0681], ["C", 0.6667, 1.0, 0.0681], ["C", 0.8333, 0.3333, 0.0681], ["C", 0.0, 0.6667, 0.0681], ["C", 0.0, 0.1667, 0.0681], ["Si", 0.1667, 0.5, 0.1092], ["Si", 0.3333, 0.8333, 0.1092], ["Si", 0.1667, 1.0, 0.1092], ["Si", 0.3333, 0.3333, 0.1092], ["Si", 0.5, 0.6667, 0.1092], ["Si", 0.5, 0.1667, 0.1092], ["Si", 0.6667, 0.5, 0.1092], ["Si", 0.8333, 0.8333, 0.1092], ["Si", 0.6667, 1.0, 0.1092], ["Si", 0.8333, 0.3333, 0.1092], ["Si", 0.0, 0.6667, 0.1092], ["Si", 0.0, 0.1667, 0.1092], ["C", 0.1667, 0.6667, 0.1229], ["C", 0.3333, 0.0, 0.1229], ["C", 0.1667, 0.1667, 0.1229], ["C", 0.3333, 0.5, 0.1229], ["C", 0.5, 0.8333, 0.1229], ["C", 0.5, 0.3333, 0.1229], ["C", 0.6667, 0.6667, 0.1229], ["C", 0.8333, 0.0, 0.1229], ["C", 0.6667, 0.1667, 0.1229], ["C", 0.8333, 0.5, 0.1229], ["C", 0.0, 0.8333, 0.1229], ["C", 0.0, 0.3333, 0.1229], ["Si", 0.1667, 0.6667, 0.1638], ["Si", 0.3333, 0.0, 0.1638], ["Si", 0.1667, 0.1667, 0.1638], ["Si", 0.3333, 0.5, 0.1638], ["Si", 0.5, 0.8333, 0.1638], ["Si", 0.5, 0.3333, 0.1638], ["Si", 0.6667, 0.6667, 0.1638], ["Si", 0.8333, 0.0, 0.1638], ["Si", 0.6667, 0.1667, 0.1638], ["Si", 0.8333, 0.5, 0.1638], ["Si", 0.0, 0.8333, 0.1638], ["Si", 0.0, 0.3333, 0.1638], ["C", 1.0, 0.5, 0.1773], ["C", 0.1667, 0.8333, 0.1773], ["C", 0.0, 0.0, 0.1773], ["C", 0.1667, 0.3333, 0.1773], ["C", 0.3333, 0.6667, 0.1773], ["C", 0.3333, 0.1667, 0.1773], ["C", 0.5, 0.5, 0.1773], ["C", 0.6667, 0.8333, 0.1773], ["C", 0.5, 1.0, 0.1773], ["C", 0.6667, 0.3333, 0.1773], ["C", 0.8333, 0.6667, 0.1773], ["C", 0.8333, 0.1667, 0.1773], ["Si", 1.0, 0.5, 0.2184], ["Si", 0.1667, 0.8333, 0.2184], ["Si", 0.0, 0.0, 0.2184], ["Si", 0.1667, 0.3333, 0.2184], ["Si", 0.3333, 0.6667, 0.2184], ["Si", 0.3333, 0.1667, 0.2184], ["Si", 0.5, 0.5, 0.2184], ["Si", 0.6667, 0.8333, 0.2184], ["Si", 0.5, 1.0, 0.2184], ["Si", 0.6667, 0.3333, 0.2184], ["Si", 0.8333, 0.6667, 0.2184], ["Si", 0.8333, 0.1667, 0.2184], ["C", 0.1667, 0.6667, 0.232], ["C", 0.3333, 0.0, 0.232], ["C", 0.1667, 0.1667, 0.232], ["C", 0.3333, 0.5, 0.232], ["C", 0.5, 0.8333, 0.232], ["C", 0.5, 0.3333, 0.232], ["C", 0.6667, 0.6667, 0.232], ["C", 0.8333, 0.0, 0.232], ["C", 0.6667, 0.1667, 0.232], ["C", 0.8333, 0.5, 0.232], ["C", 0.0, 0.8333, 0.232], ["C", 0.0, 0.3333, 0.232], ["H", 0.1667, 0.6667, 0.2552], ["H", 0.3333, 0.0, 0.2552], ["H", 0.1667, 0.1667, 0.2552], ["H", 0.3333, 0.5, 0.2552], ["H", 0.5, 0.8333, 0.2552], ["H", 0.5, 0.3333, 0.2552], ["H", 0.6667, 0.6667, 0.2552], ["H", 0.8333, 0.0, 0.2552], ["H", 0.6667, 0.1667, 0.2552], ["H", 0.8333, 0.5, 0.2552], ["H", 0.0, 0.8333, 0.2552], ["H", 0.0, 0.3333, 0.2552], ["O", 0.8761, 0.1523, 0.8852], ["Si", 0.533, 0.4459, 0.7174], ["Si", 0.9221, 0.9675, 0.7681], ["O", 0.8993, 0.9404, 0.8021], ["Si", 0.7216, 0.3894, 0.7652], ["O", 0.4732, 0.9515, 0.6309], ["O", 0.0697, 0.979, 0.7544], ["O", 0.0826, 0.6671, 0.9278], ["O", 0.5483, 0.7036, 0.768], ["O", 0.5942, 0.2666, 0.785], ["O", 0.1774, 0.3511, 0.628], ["Si", 0.7178, 0.1469, 0.6924], ["O", 0.8131, 0.1649, 0.9655], ["O", 0.3414, 0.6207, 0.8759], ["Si", 0.4914, 0.0932, 0.7834], ["P", 0.0274, 0.7629, 0.9427], ["Si", 0.4607, 0.7414, 0.8553], ["O", 0.5453, 0.0953, 0.6996], ["O", 0.0715, 0.8843, 0.8291], ["O", 0.3959, 0.4544, 0.9056], ["O", 0.8009, 0.8258, 0.7502], ["O", 0.3355, 0.6665, 0.6268], ["O", 0.5171, 0.4965, 0.631], ["O", 0.159, 0.17, 0.9197], ["O", 0.4324, 0.6775, 0.8214], ["Si", 0.5074, 0.5588, 0.9303], ["O", 0.8536, 0.3501, 0.7608], ["O", 0.282, 0.6504, 0.9635], ["O", 0.5416, 0.1688, 0.8486], ["O", 0.0389, 0.352, 0.6707], ["O", 0.6836, 0.1629, 0.9158], ["O", 0.7952, 0.8151, 0.6744], ["O", 0.5302, 0.0567, 0.7511], ["Si", 0.4644, 0.5998, 0.796], ["O", 0.5769, 0.3659, 0.8849], ["O", 0.0357, 0.0214, 0.6295], ["O", 0.7834, 0.3148, 0.8707], ["O", 0.6237, 0.7959, 0.8647], ["O", 0.2715, 0.7806, 0.6701], ["O", 0.1719, 0.2177, 0.6713], ["Si", 0.5852, 0.4276, 0.6541], ["O", 0.2006, 0.4994, 0.9183], ["O", 0.5187, 0.7837, 0.6697], ["P", 0.644, 0.3226, 0.8629], ["P", 0.1613, 0.1666, 0.9509], ["O", 0.1084, 0.3523, 0.7436], ["O", 0.7658, 0.926, 0.9073], ["O", 0.2053, 0.9966, 0.6715], ["Si", 0.241, 0.0842, 0.7584], ["O", 0.7437, 0.0347, 0.674], ["O", 0.9348, 0.3794, 0.9155], ["O", 0.723, 0.8563, 0.9636], ["Si", 0.7112, 0.5505, 0.8144], ["O", 0.1627, 0.3032, 0.9661], ["O", 0.6163, 0.8631, 0.7235], ["Si", 0.4019, 0.797, 0.6503], ["O", 0.6323, 0.337, 0.6313], ["O", 0.8961, 0.9473, 0.8553], ["O", 0.3212, 0.0472, 0.7834], ["O", 0.9973, 0.8469, 0.9221], ["Si", 0.1811, 0.1008, 0.65], ["O", 0.4791, 0.4846, 0.9624], ["P", 0.2683, 0.4678, 0.8913], ["Si", 0.5539, 0.0249, 0.8409], ["O", 0.0269, 0.0337, 0.9664], ["O", 0.3075, 0.4845, 0.7792], ["O", 0.0111, 0.4745, 0.9665], ["O", 0.4284, 0.8757, 0.8546], ["O", 0.7076, 0.0419, 0.8475], ["O", 0.1575, 0.8491, 0.9652], ["O", 0.6704, 0.311, 0.964], ["Si", 0.1582, 0.8316, 0.6627], ["O", 0.9705, 0.4776, 0.6298], ["O", 0.7314, 0.5421, 0.6707], ["O", 0.2377, 0.2323, 0.7684], ["O", 0.2994, 0.1668, 0.9649], ["O", 0.5064, 0.7134, 0.9299], ["O", 0.3504, 0.1209, 0.7298], ["Si", 0.8468, 0.705, 0.6625], ["O", 0.1786, 0.3543, 0.8709], ["O", 0.3682, 0.4083, 0.731], ["O", 0.7042, 0.4281, 0.8358], ["O", 0.6359, 0.3987, 0.7356], ["P", 0.8333, 0.2558, 0.8981], ["O", 0.5296, 0.007, 0.8059], ["Si", 0.7693, 0.9681, 0.8726], ["O", 0.4918, 0.3703, 0.685], ["P", 0.93, 0.8728, 0.8306], ["O", 0.8574, 0.1955, 0.6281], ["O", 0.7979, 0.7099, 0.8283], ["O", 0.8482, 0.7019, 0.6276], ["P", 0.6403, 0.7595, 0.7397], ["O", 0.1516, 0.8283, 0.6275], ["Si", 0.1362, 0.561, 0.9423], ["Si", 0.9213, 0.2531, 0.7478], ["O", 0.8932, 0.6678, 0.9641], ["O", 0.9089, 0.1127, 0.7637], ["P", 0.2547, 0.3714, 0.7551], ["O", 0.614, 0.6232, 0.7211], ["O", 0.8345, 0.1967, 0.7182], ["O", 0.6923, 0.8614, 0.6278], ["O", 0.7751, 0.2912, 0.6722], ["P", 0.4276, 0.0223, 0.7244], ["Si", 0.686, 0.7999, 0.93], ["Si", 0.6895, 0.873, 0.663], ["O", 0.3116, 0.4934, 0.6744], ["P", 0.1876, 0.3671, 0.6622], ["O", 0.3128, 0.8727, 0.7216], ["Si", 0.9064, 0.3321, 0.6498], ["Si", 0.675, 0.1697, 0.951], ["O", 0.9983, 0.7337, 0.6758], ["O", 0.3218, 0.1772, 0.6286], ["O", 0.548, 0.5163, 0.8056], ["O", 0.7834, 0.5377, 0.7837], ["O", 0.5272, 0.0276, 0.9633], ["O", 0.6832, 0.6441, 0.9244]]}, "structure_after_r2scan": {"lattice_angstrom": [[9.228, 5.328, 0.0], [-9.228, 5.328, 0.0], [0.0, 0.0, 46.121]], "sites_fractional": [["Si", 0.9934, 0.4974, 0.5945], ["Si", 0.1625, 0.832, 0.593], ["Si", 0.0048, 0.0042, 0.594], ["Si", 0.1681, 0.3377, 0.5928], ["Si", 0.3327, 0.6657, 0.5923], ["Si", 0.331, 0.1685, 0.5933], ["Si", 0.5022, 0.5005, 0.5954], ["Si", 0.6697, 0.8381, 0.5936], ["Si", 0.4934, 0.9907, 0.596], ["Si", 0.658, 0.3332, 0.596], ["Si", 0.8347, 0.6735, 0.5933], ["Si", 0.8355, 0.1704, 0.5938], ["C", 0.1626, 0.6642, 0.5808], ["C", 0.3324, 0.0002, 0.5814], ["C", 0.1668, 0.1703, 0.5798], ["C", 0.3363, 0.5008, 0.5805], ["C", 0.5006, 0.8332, 0.5799], ["C", 0.4974, 0.3336, 0.5805], ["C", 0.6655, 0.6684, 0.5809], ["C", 0.837, 0.0042, 0.5809], ["C", 0.6622, 0.1652, 0.5833], ["C", 0.8283, 0.5002, 0.5817], ["C", 0.0002, 0.8368, 0.5795], ["C", 0.0006, 0.3362, 0.58], ["Si", 0.1652, 0.6656, 0.5396], ["Si", 0.3336, 0.0001, 0.5399], ["Si", 0.1664, 0.1672, 0.5392], ["Si", 0.3345, 0.5, 0.5395], ["Si", 0.5004, 0.8336, 0.5394], ["Si", 0.4997, 0.3335, 0.5396], ["Si", 0.6658, 0.6666, 0.5398], ["Si", 0.8345, 0.0009, 0.5397], ["Si", 0.665, 0.1661, 0.5406], ["Si", 0.832, 0.4997, 0.5401], ["Si", 1.0, 0.8342, 0.5391], ["Si", 0.0003, 0.334, 0.5393], ["C", 0.1667, 0.5, 0.5261], ["C", 0.3333, 0.8333, 0.5261], ["C", 0.1667, 1.0, 0.5261], ["C", 0.3333, 0.3333, 0.5261], ["C", 0.5, 0.6667, 0.5261], ["C", 0.5, 0.1667, 0.5261], ["C", 0.6667, 0.5, 0.5261], ["C", 0.8333, 0.8333, 0.5261], ["C", 0.6667, 1.0, 0.5261], ["C", 0.8333, 0.3333, 0.5261], ["C", 0.0, 0.6667, 0.5261], ["C", 0.0, 0.1667, 0.5261], ["Si", 0.1667, 0.5, 0.485], ["Si", 0.3333, 0.8333, 0.485], ["Si", 0.1667, 1.0, 0.485], ["Si", 0.3333, 0.3333, 0.485], ["Si", 0.5, 0.6667, 0.485], ["Si", 0.5, 0.1667, 0.485], ["Si", 0.6667, 0.5, 0.485], ["Si", 0.8333, 0.8333, 0.485], ["Si", 0.6667, 1.0, 0.485], ["Si", 0.8333, 0.3333, 0.485], ["Si", 0.0, 0.6667, 0.485], ["Si", 0.0, 0.1667, 0.485], ["C", 0.1667, 0.6667, 0.4713], ["C", 0.3333, 0.0, 0.4713], ["C", 0.1667, 0.1667, 0.4713], ["C", 0.3333, 0.5, 0.4713], ["C", 0.5, 0.8333, 0.4713], ["C", 0.5, 0.3333, 0.4713], ["C", 0.6667, 0.6667, 0.4713], ["C", 0.8333, 0.0, 0.4713], ["C", 0.6667, 0.1667, 0.4713], ["C", 0.8333, 0.5, 0.4713], ["C", 0.0, 0.8333, 0.4713], ["C", 0.0, 0.3333, 0.4713], ["Si", 0.1667, 0.6667, 0.4304], ["Si", 0.3333, 0.0, 0.4304], ["Si", 0.1667, 0.1667, 0.4304], ["Si", 0.3333, 0.5, 0.4304], ["Si", 0.5, 0.8333, 0.4304], ["Si", 0.5, 0.3333, 0.4304], ["Si", 0.6667, 0.6667, 0.4304], ["Si", 0.8333, 0.0, 0.4304], ["Si", 0.6667, 0.1667, 0.4304], ["Si", 0.8333, 0.5, 0.4304], ["Si", 0.0, 0.8333, 0.4304], ["Si", 0.0, 0.3333, 0.4304], ["C", 1.0, 0.5, 0.4169], ["C", 0.1667, 0.8333, 0.4169], ["C", 0.0, 0.0, 0.4169], ["C", 0.1667, 0.3333, 0.4169], ["C", 0.3333, 0.6667, 0.4169], ["C", 0.3333, 0.1667, 0.4169], ["C", 0.5, 0.5, 0.4169], ["C", 0.6667, 0.8333, 0.4169], ["C", 0.5, 1.0, 0.4169], ["C", 0.6667, 0.3333, 0.4169], ["C", 0.8333, 0.6667, 0.4169], ["C", 0.8333, 0.1667, 0.4169], ["Si", 1.0, 0.5, 0.3758], ["Si", 0.1667, 0.8333, 0.3758], ["Si", 0.0, 0.0, 0.3758], ["Si", 0.1667, 0.3333, 0.3758], ["Si", 0.3333, 0.6667, 0.3758], ["Si", 0.3333, 0.1667, 0.3758], ["Si", 0.5, 0.5, 0.3758], ["Si", 0.6667, 0.8333, 0.3758], ["Si", 0.5, 1.0, 0.3758], ["Si", 0.6667, 0.3333, 0.3758], ["Si", 0.8333, 0.6667, 0.3758], ["Si", 0.8333, 0.1667, 0.3758], ["C", 0.1667, 0.6667, 0.3621], ["C", 0.3333, 0.0, 0.3621], ["C", 0.1667, 0.1667, 0.3621], ["C", 0.3333, 0.5, 0.3621], ["C", 0.5, 0.8333, 0.3621], ["C", 0.5, 0.3333, 0.3621], ["C", 0.6667, 0.6667, 0.3621], ["C", 0.8333, 0.0, 0.3621], ["C", 0.6667, 0.1667, 0.3621], ["C", 0.8333, 0.5, 0.3621], ["C", 0.0, 0.8333, 0.3621], ["C", 0.0, 0.3333, 0.3621], ["H", 0.1667, 0.6667, 0.3389], ["H", 0.3333, 0.0, 0.3389], ["H", 0.1667, 0.1667, 0.3389], ["H", 0.3333, 0.5, 0.3389], ["H", 0.5, 0.8333, 0.3389], ["H", 0.5, 0.3333, 0.3389], ["H", 0.6667, 0.6667, 0.3389], ["H", 0.8333, 0.0, 0.3389], ["H", 0.6667, 0.1667, 0.3389], ["H", 0.8333, 0.5, 0.3389], ["H", 0.0, 0.8333, 0.3389], ["H", 0.0, 0.3333, 0.3389], ["Si", 0.0017, 0.4935, 0.0012], ["Si", 0.1655, 0.8346, 0.0008], ["Si", 0.0029, 0.0038, 0.0019], ["Si", 0.1659, 0.3277, 0.0017], ["Si", 0.3245, 0.6631, 0.9983], ["Si", 0.3297, 0.1652, 0.0005], ["Si", 0.4974, 0.497, 0.9981], ["Si", 0.6752, 0.8336, 0.9982], ["Si", 0.5036, 0.0009, 0.999], ["Si", 0.6671, 0.329, 0.9997], ["Si", 0.8446, 0.6652, 0.9988], ["Si", 0.8319, 0.1648, 0.0012], ["C", 0.164, 0.6669, 0.0142], ["C", 0.3355, 0.9997, 0.0126], ["C", 0.1683, 0.1658, 0.0162], ["C", 0.3327, 0.5, 0.0126], ["C", 0.5006, 0.8297, 0.0105], ["C", 0.5001, 0.3322, 0.0122], ["C", 0.6703, 0.663, 0.0109], ["C", 0.834, 0.9995, 0.014], ["C", 0.6659, 0.1647, 0.015], ["C", 0.8338, 0.4957, 0.0131], ["C", 0.0002, 0.8347, 0.0142], ["C", 0.0002, 0.3283, 0.0148], ["Si", 0.1662, 0.6668, 0.0546], ["Si", 0.334, 0.0001, 0.0542], ["Si", 0.1669, 0.1666, 0.0557], ["Si", 0.3333, 0.5003, 0.054], ["Si", 0.5001, 0.8324, 0.0533], ["Si", 0.5, 0.3332, 0.0539], ["Si", 0.6675, 0.6657, 0.0534], ["Si", 0.8332, 0.9999, 0.0547], ["Si", 0.6663, 0.1663, 0.0549], ["Si", 0.8331, 0.4991, 0.0543], ["Si", 0.9995, 0.8333, 0.0548], ["Si", 0.9998, 0.332, 0.055], ["C", 0.1667, 0.5, 0.0681], ["C", 0.3333, 0.8333, 0.0681], ["C", 0.1667, 1.0, 0.0681], ["C", 0.3333, 0.3333, 0.0681], ["C", 0.5, 0.6667, 0.0681], ["C", 0.5, 0.1667, 0.0681], ["C", 0.6667, 0.5, 0.0681], ["C", 0.8333, 0.8333, 0.0681], ["C", 0.6667, 1.0, 0.0681], ["C", 0.8333, 0.3333, 0.0681], ["C", 0.0, 0.6667, 0.0681], ["C", 0.0, 0.1667, 0.0681], ["Si", 0.1667, 0.5, 0.1092], ["Si", 0.3333, 0.8333, 0.1092], ["Si", 0.1667, 1.0, 0.1092], ["Si", 0.3333, 0.3333, 0.1092], ["Si", 0.5, 0.6667, 0.1092], ["Si", 0.5, 0.1667, 0.1092], ["Si", 0.6667, 0.5, 0.1092], ["Si", 0.8333, 0.8333, 0.1092], ["Si", 0.6667, 1.0, 0.1092], ["Si", 0.8333, 0.3333, 0.1092], ["Si", 0.0, 0.6667, 0.1092], ["Si", 0.0, 0.1667, 0.1092], ["C", 0.1667, 0.6667, 0.1229], ["C", 0.3333, 0.0, 0.1229], ["C", 0.1667, 0.1667, 0.1229], ["C", 0.3333, 0.5, 0.1229], ["C", 0.5, 0.8333, 0.1229], ["C", 0.5, 0.3333, 0.1229], ["C", 0.6667, 0.6667, 0.1229], ["C", 0.8333, 0.0, 0.1229], ["C", 0.6667, 0.1667, 0.1229], ["C", 0.8333, 0.5, 0.1229], ["C", 0.0, 0.8333, 0.1229], ["C", 0.0, 0.3333, 0.1229], ["Si", 0.1667, 0.6667, 0.1638], ["Si", 0.3333, 0.0, 0.1638], ["Si", 0.1667, 0.1667, 0.1638], ["Si", 0.3333, 0.5, 0.1638], ["Si", 0.5, 0.8333, 0.1638], ["Si", 0.5, 0.3333, 0.1638], ["Si", 0.6667, 0.6667, 0.1638], ["Si", 0.8333, 0.0, 0.1638], ["Si", 0.6667, 0.1667, 0.1638], ["Si", 0.8333, 0.5, 0.1638], ["Si", 0.0, 0.8333, 0.1638], ["Si", 0.0, 0.3333, 0.1638], ["C", 1.0, 0.5, 0.1773], ["C", 0.1667, 0.8333, 0.1773], ["C", 0.0, 0.0, 0.1773], ["C", 0.1667, 0.3333, 0.1773], ["C", 0.3333, 0.6667, 0.1773], ["C", 0.3333, 0.1667, 0.1773], ["C", 0.5, 0.5, 0.1773], ["C", 0.6667, 0.8333, 0.1773], ["C", 0.5, 1.0, 0.1773], ["C", 0.6667, 0.3333, 0.1773], ["C", 0.8333, 0.6667, 0.1773], ["C", 0.8333, 0.1667, 0.1773], ["Si", 1.0, 0.5, 0.2184], ["Si", 0.1667, 0.8333, 0.2184], ["Si", 0.0, 0.0, 0.2184], ["Si", 0.1667, 0.3333, 0.2184], ["Si", 0.3333, 0.6667, 0.2184], ["Si", 0.3333, 0.1667, 0.2184], ["Si", 0.5, 0.5, 0.2184], ["Si", 0.6667, 0.8333, 0.2184], ["Si", 0.5, 1.0, 0.2184], ["Si", 0.6667, 0.3333, 0.2184], ["Si", 0.8333, 0.6667, 0.2184], ["Si", 0.8333, 0.1667, 0.2184], ["C", 0.1667, 0.6667, 0.232], ["C", 0.3333, 0.0, 0.232], ["C", 0.1667, 0.1667, 0.232], ["C", 0.3333, 0.5, 0.232], ["C", 0.5, 0.8333, 0.232], ["C", 0.5, 0.3333, 0.232], ["C", 0.6667, 0.6667, 0.232], ["C", 0.8333, 0.0, 0.232], ["C", 0.6667, 0.1667, 0.232], ["C", 0.8333, 0.5, 0.232], ["C", 0.0, 0.8333, 0.232], ["C", 0.0, 0.3333, 0.232], ["H", 0.1667, 0.6667, 0.2552], ["H", 0.3333, 0.0, 0.2552], ["H", 0.1667, 0.1667, 0.2552], ["H", 0.3333, 0.5, 0.2552], ["H", 0.5, 0.8333, 0.2552], ["H", 0.5, 0.3333, 0.2552], ["H", 0.6667, 0.6667, 0.2552], ["H", 0.8333, 0.0, 0.2552], ["H", 0.6667, 0.1667, 0.2552], ["H", 0.8333, 0.5, 0.2552], ["H", 0.0, 0.8333, 0.2552], ["H", 0.0, 0.3333, 0.2552], ["O", 0.8807, 0.1476, 0.886], ["Si", 0.5349, 0.4411, 0.7179], ["Si", 0.9181, 0.9625, 0.7693], ["O", 0.8713, 0.9162, 0.8022], ["Si", 0.7238, 0.3846, 0.7661], ["O", 0.4691, 0.9493, 0.6312], ["O", 0.0709, 0.9771, 0.7586], ["O", 0.0839, 0.6642, 0.9281], ["O", 0.5611, 0.7076, 0.7691], ["O", 0.5973, 0.2583, 0.7853], ["O", 0.1757, 0.3493, 0.6284], ["Si", 0.7182, 0.1448, 0.6939], ["O", 0.8128, 0.1634, 0.966], ["O", 0.3424, 0.609, 0.8757], ["Si", 0.4902, 0.0859, 0.7857], ["P", 0.0281, 0.7597, 0.9429], ["Si", 0.4616, 0.7344, 0.856], ["O", 0.5492, 0.0971, 0.7031], ["O", 0.0658, 0.8841, 0.8267], ["O", 0.3949, 0.4457, 0.9062], ["O", 0.8065, 0.8297, 0.7481], ["O", 0.3332, 0.6637, 0.6273], ["O", 0.5155, 0.4931, 0.6314], ["O", 0.1588, 0.1668, 0.9201], ["O", 0.4363, 0.6762, 0.8216], ["Si", 0.5073, 0.5527, 0.9305], ["O", 0.8567, 0.3473, 0.7613], ["O", 0.2841, 0.6499, 0.9639], ["O", 0.5345, 0.1585, 0.8533], ["O", 0.0375, 0.3497, 0.6711], ["O", 0.6872, 0.1594, 0.9162], ["O", 0.7901, 0.8122, 0.6748], ["O", 0.5179, 0.0336, 0.7541], ["Si", 0.4698, 0.6007, 0.796], ["O", 0.5868, 0.3612, 0.8894], ["O", 0.0332, 0.0189, 0.6297], ["O", 0.7857, 0.3096, 0.8709], ["O", 0.6245, 0.7894, 0.8654], ["O", 0.2664, 0.7764, 0.6702], ["O", 0.1688, 0.2141, 0.6716], ["Si", 0.5837, 0.4241, 0.6543], ["O", 0.204, 0.4969, 0.919], ["O", 0.5138, 0.7819, 0.6702], ["P", 0.6425, 0.3149, 0.8657], ["P", 0.1609, 0.1641, 0.9512], ["O", 0.1113, 0.3473, 0.7445], ["O", 0.7645, 0.9212, 0.9083], ["O", 0.2019, 0.9942, 0.6718], ["Si", 0.2422, 0.082, 0.7619], ["O", 0.7386, 0.0312, 0.6748], ["O", 0.9378, 0.3759, 0.9156], ["O", 0.7186, 0.8508, 0.9641], ["Si", 0.7078, 0.5409, 0.8161], ["O", 0.1621, 0.3008, 0.9662], ["O", 0.6108, 0.8558, 0.7235], ["Si", 0.3978, 0.7948, 0.6503], ["O", 0.6328, 0.3347, 0.6318], ["O", 0.8949, 0.9413, 0.8556], ["O", 0.3226, 0.0477, 0.7872], ["O", 0.9968, 0.8424, 0.9221], ["Si", 0.1788, 0.0983, 0.6501], ["O", 0.4787, 0.4825, 0.9629], ["P", 0.267, 0.4592, 0.892], ["Si", 0.5488, 0.018, 0.844], ["O", 0.0263, 0.0316, 0.9666], ["O", 0.3142, 0.4883, 0.7786], ["O", 0.0146, 0.4734, 0.9668], ["O", 0.4248, 0.8659, 0.8569], ["O", 0.703, 0.0362, 0.8503], ["O", 0.1572, 0.8467, 0.9653], ["O", 0.6702, 0.3086, 0.9643], ["Si", 0.1547, 0.8293, 0.6628], ["O", 0.9672, 0.4741, 0.6303], ["O", 0.7283, 0.5411, 0.6712], ["O", 0.2434, 0.234, 0.7706], ["O", 0.2985, 0.1643, 0.9653], ["O", 0.5045, 0.7065, 0.9296], ["O", 0.3497, 0.113, 0.7332], ["Si", 0.8432, 0.7036, 0.6626], ["O", 0.1732, 0.3442, 0.8724], ["O", 0.3693, 0.4001, 0.7314], ["O", 0.687, 0.4139, 0.8377], ["O", 0.6371, 0.3958, 0.7368], ["P", 0.8371, 0.2513, 0.8984], ["O", 0.5294, 0.0045, 0.809], ["Si", 0.77, 0.9628, 0.8737], ["O", 0.4932, 0.3642, 0.6856], ["P", 0.9214, 0.8634, 0.8305], ["O", 0.8538, 0.1923, 0.6289], ["O", 0.797, 0.6973, 0.8312], ["O", 0.845, 0.6999, 0.6278], ["P", 0.6428, 0.7575, 0.7395], ["O", 0.1485, 0.8264, 0.6278], ["Si", 0.1393, 0.5596, 0.9427], ["Si", 0.9241, 0.2496, 0.7487], ["O", 0.8949, 0.6658, 0.9645], ["O", 0.9106, 0.1111, 0.7658], ["P", 0.2587, 0.3691, 0.7557], ["O", 0.6145, 0.618, 0.7221], ["O", 0.8372, 0.1898, 0.7192], ["O", 0.6882, 0.8597, 0.6283], ["O", 0.7758, 0.2895, 0.6738], ["P", 0.4249, 0.014, 0.7265], ["Si", 0.6836, 0.7939, 0.9306], ["Si", 0.6843, 0.8703, 0.6633], ["O", 0.3096, 0.4884, 0.6753], ["P", 0.1857, 0.3643, 0.6625], ["O", 0.3104, 0.867, 0.7209], ["Si", 0.9039, 0.3292, 0.6504], ["Si", 0.6751, 0.1676, 0.9513], ["O", 0.9946, 0.7328, 0.6761], ["O", 0.3202, 0.1752, 0.629], ["O", 0.5486, 0.5127, 0.8057], ["O", 0.7843, 0.5287, 0.786], ["O", 0.5275, 0.0259, 0.9636], ["O", 0.6834, 0.6395, 0.9252]]}, "definitions": "The barrier for holes is the channel's valence edge less the insulator's, and that for electrons is the insulator's conduction edge less the channel's. By our own rule, the glass's valence edge passes over one filled level for every 20 anions, which in oxides usually puts it 0.2 to 0.7 eV under the highest, and with nitrogen can put it further. Its conduction edge passes over up to as many empty levels that are spread over fewer than ten atoms.", "run_times": ["r²SCAN and HSE06 on the channel's crystal (8 atoms): 8 s on 16 vCPUs (Intel Xeon).", "melt, quench and vibrations of the glass with PET-MAD, 6 runs (107 atoms): 1,689 to 2,292 s each on 4 vCPUs (AMD EPYC).", "r²SCAN relaxation of the glass in the DFT code, 6 runs (107 atoms): 137 to 376 s each on 16 vCPUs (AMD EPYC).", "levels of the glass in the DFT code, once with HSE06 and twice with dielectric-dependent PBE0, 6 runs (107 atoms): 205 to 397 s each on 16 vCPUs (AMD EPYC, Intel Xeon).", "melt and quench of the insulator on the channel with PET-MAD, 10 runs (284 atoms): 713 to 10,045 s each on 16 vCPUs (AMD EPYC, Intel Xeon).", "r²SCAN relaxation of the stack in the DFT code, 10 runs (380 atoms): 140 to 341 s each on 16 vCPUs (AMD EPYC, Intel Xeon)."]}